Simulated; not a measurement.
{"formula": "SrPdPuS3", "space_group": "P2_1/m", "property": "band gap", "method": {"name": "HSE06, without phonons or spin–orbit coupling", "program": "dft", "known_error": "In our tests HSE06 left no gap in two magnets that are measured to have one of about 1 eV or more."}, "notes": ["The calculation keeps the crystal's symmetry, so it could miss a gap that needs orbitals or charges to order, or atoms to pair.", "The remaining notes are on the crystal's structure and ground state.", "A partly filled 5f shell has several states in r²SCAN, and a calculation can end in one that is up to 0.1 eV per atom above the lowest, with another gap and another ranking of the magnetic orders. In our tests, r²SCAN's volumes for metals with moments on plutonium ran from 6% too small to 10% too large.", "The ground state's moments on plutonium are the spins alone, without the orbital moments that spin–orbit coupling brings. The real moments on plutonium, and their order, may be quite different, and in many such metals they vanish.", "DFT can miss strong correlation in the 5f bands of plutonium, so the real states at the Fermi level may be quite different.", "r²SCAN can give a metal moments that are too large, or that the real one lacks, and can choose the wrong order."], "caution": "The crystal's structure or ground state is in some doubt; see the notes after the results.", "values": {"band_gap_eV": 0.0}, "structure": {"cell": {"a": 8.275, "b": 3.998, "c": 8.837, "beta": 105.64}, "sites": [["Sr", "2e", 0.193, 0.25, 0.2293], ["Pd", "2e", 0.1079, 0.25, 0.5566], ["Pu", "2e", 0.6811, 0.25, 0.173], ["S", "2e", 0.1006, 0.25, 0.8613], ["S", "2e", 0.5613, 0.25, 0.8434], ["S", "2e", 0.7544, 0.25, 0.4867]], "relaxed_in": "r²SCAN", "starting_structure": "a calculated one from the Alexandria database"}, "ground_state": {"method": "r²SCAN", "program": "dft", "energy_above_hull_meV_per_atom": 73, "band_gap_eV": 0.0, "band_gap_with_spin_orbit_eV": 0.0, "magnetic_order": "ferromagnetic", "kind_of_order_is_decided_in_this_method": false}, "notes_on_the_results": {"notes": ["Neither spin has a gap at the Fermi level in HSE06.", "The remaining notes are on the crystal's structure and ground state.", "The magnetic order is undecided, since the states that were compared may fill their orbitals differently."]}, "run_times": {"this_property": ["HSE06 single point with band energies, 4 runs (12 atoms, 48 k-points, bands at 9 k-points, spin-polarised): 13 to 47 min each on 16 vCPUs (Intel Xeon), summing to 2.2 h.", "PBEsol+U single point, 3 runs (12 atoms, 12 k-points, spin-polarised): 17 s to 1.9 min each on 4 vCPUs (Intel Xeon), summing to 2.9 min.", "PBEsol+U search for the lowest filling of the orbitals (12 atoms, 12 k-points, spin-polarised, light settings): 2.1 min on 4 vCPUs (Intel Xeon).", "Together these used 36 vCPU-hours."]}}